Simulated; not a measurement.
{"step": "CH3C(O)2CHC(C)O* → CH3C(O)2CHCO* + C*", "face": "Rh(100)", "about": "Part of a network of reactions for the thermal atomic layer deposition of Rh on itself. The slab was cut from the crystal at rev-vdW-DF2's lattice (a = 3.811 Å), and is 7.6 Å thick, with its lowest 60% of atoms held. In rev-vdW-DF2 its surface energy is 14% above that of the lowest face that was tried, (111). In rev-vdW-DF2's tests of this slab with Cl, CO and an adatom, a finer k-mesh than the energies' moved an energy of adsorption by up to 0.01 eV (0.6%), a wider cell (where the site was the same) by 0.007 eV (0.4%), and more held layers by 0.02 eV (1.1%), where the percentages are of those energies' mean size.", "method": "Plane-wave PAW DFT in our DFT code. rev-vdW-DF2 made the structures and vibrations, from starts that learned potentials proposed, and r²SCAN+rVV10, optB88-vdW and RPBE are single points on those structures. optB88-vdW is close kin to rev-vdW-DF2, so their agreement shows little, and RPBE has no dispersion, so it binds large fragments too weakly. A star marks what is adsorbed. Each fragment is alone in its cell on a clean face, where a film that grows is crowded and rough. Energies are electronic, with no zero-point energy unless they say so. The slab is Rh80, with its lowest 48 atoms held, in a cell of 1.16 nm² by 25 Å, with a dipole correction. Its k-mesh is 2×2 shifted for structures and 3×3 for energies, which are extrapolated from a Gaussian smearing of 0.2 eV. Each energy had a search for lower electronic states. rev-vdW-DF2's also tested for a magnet, and the other methods have spin only where it found one. Wavenumbers are with the slab held still, so by the reduced mass the stretch of a bond to one of its atoms is too low, by up to about half where that atom is much the lighter. Reactants and products are each at their lowest found, and apart, from runs that aren't among those timed here. Atoms count as bonded within 1.22 times the sum of their covalent radii plus 0.1 Å, and hollows of different stacking aren't told apart.", "search": "The learned potential PET-MAD began 18 scans and 40 guesses with the bonds half made, and refined the lowest, which it also tried at 24 other places. Another learned potential climbed from 32 copies of the lowest tops. DFT tried 4 of the lowest paths, and a lower one may exist. Moves between sites and conformers are taken to be faster than the step. One calculator jumped between all these structures, which is the likely cause of any warning on its trajectory's energy.", "known_errors": ["Against 15 barriers of small molecules on Ru, Rh, Ir and NiAl, derived from measurements (three are those of functionals that match molecular beams, one of them RPBE), the mean absolute error was 0.41 eV (46% of the mean size) in rev-vdW-DF2, 0.50 (55%) in r²SCAN+rVV10, 0.35 (39%) in optB88-vdW and 0.16 (18%) in RPBE. On average rev-vdW-DF2 put the 7 from the gas 0.56 eV (77%) too low, the 5 splittings on the surface 0.29 eV (31%) too low and the 3 recombinations 0.28 eV (22%) too high. In rev-vdW-DF2, 29 differences between them of over 0.2 eV (0.87 on average) were 58% off, and 86% had the right sign. So rev-vdW-DF2 missed our pass mark (0.2 eV and 25%, with differences under 50% off and 85% right in sign). RPBE met it. Trends between faces are barely tested. No measured case had a halogen, a precursor or a large ligand, or was on Mo or a silicide.", "A random 162 steps were searched again on PET-MAD alone, about three times as hard and from another seed. In rev-vdW-DF2 its top was over 0.1 eV lower (about 14% of a typical barrier) in 24, and that much higher in 11. Only 10 of the lower ones were converged saddles that lead to the products, and those were at most 0.5 eV lower.", "As a test of the program alone, VASP made r²SCAN+rVV10 single points on the same structures for 1099 steps of smaller fragments without spin. Its barriers differed from our DFT code's by a mean 0.004 eV (0.6% of their mean size), and by at most 0.03."], "outcome": "The top is a saddle that was converged on DFT's forces, with a negative curvature along its mode. DFT relaxations from its two sides gave the structures before and after it. Those could stop at 0.05 eV/Å, so either may be a shelf and no true minimum.", "top_above_the_reactants_eV": {"rev-vdW-DF2": 0.84, "r²SCAN+rVV10": 0.9, "optB88-vdW": 0.88, "RPBE": 0.85, "range": "0.06 eV, 7% of their mean size (0.06 eV without RPBE)"}, "reaction_energy_eV": {"rev-vdW-DF2": -1.08, "r²SCAN+rVV10": -1.29, "optB88-vdW": -1.0, "RPBE": -0.83, "range": "0.46 eV, 44% of their mean size (0.29 eV without RPBE)", "signs": "agree"}, "rates": {"about": "By transition-state theory, at kT/h over the highest in free energy of the top and the two sides, with no tunnelling, diffusion or count of equivalent paths. Where two fragments meet, a constant is per site, and is to be multiplied by both coverages. The adsorbate's atoms vibrate harmonically on a rigid slab, with imaginary modes and those under 50 cm⁻¹ raised to that, which understates the entropy of what is loosely bound.", "°C": [200, 300, 400], "forward": {"rev-vdW-DF2_zero_point_change_to_the_top_eV": -0.07, "rev-vdW-DF2_prefactor_over_the_top_at_300_°C_per_s": "1.9e+13", "log10_rate_constant_per_s": {"rev-vdW-DF2": [5.0, 6.5, 7.6], "r²SCAN+rVV10": [4.3, 6.0, 7.1], "optB88-vdW": [4.6, 6.1, 7.3], "RPBE": [4.9, 6.5, 7.5], "range": [0.7, 0.5, 0.5], "range_without_RPBE": [0.7, 0.5, 0.5]}}, "backward": {"rev-vdW-DF2_zero_point_change_to_the_top_eV": -0.04, "rev-vdW-DF2_prefactor_over_the_top_at_300_°C_per_s": "5.5e+13", "log10_rate_constant_per_s": {"rev-vdW-DF2": [-6.5, -2.9, -0.3], "r²SCAN+rVV10": [-9.3, -5.2, -2.3], "optB88-vdW": [-6.0, -2.5, 0.0], "RPBE": [-3.8, -0.7, 1.5], "range": [5.5, 4.5, 3.8], "range_without_RPBE": [3.3, 2.7, 2.3]}}}, "in_rev-vdW-DF2": {"apart": {"CH3C(O)2CHC(C)O*": "C to 4 Rh; C to 1 Rh; O to 2 Rh (×2)", "CH3C(O)2CHCO*": "O to 2 Rh (×2); O to 1 Rh; C to 1 Rh; C to 2 Rh", "C*": "C to 5 Rh"}, "along_the_path": {"before": {"eV_against_the_top_on_the_structures_mesh": -0.72, "parting_C1–C2_Å": 1.5, "bonded": "C to 4 Rh; C to 1 Rh; O to 1 Rh; O to 2 Rh"}, "top": {"eV_against_the_top_on_the_structures_mesh": 0.0, "parting_C1–C2_Å": 1.86, "bonded": "C to 5 Rh; C to 1 Rh (×2); O to 1 Rh; O to 2 Rh"}, "after": {"eV_against_the_top_on_the_structures_mesh": -0.4, "parting_C1–C2_Å": 2.4, "bonded": "C to 5 Rh; C to 1 Rh (×2); O to 1 Rh; O to 2 Rh"}}, "at_the_top": {"bonds_to_the_slab_Å": {"C1–Rh(s)": [1.98, 2.0, 2.02, 2.08, 2.21], "C2–Rh(s)": [2.45], "C4–Rh(s)": [2.09], "O11–Rh(s)": [1.98], "O12–Rh(s)": [2.02, 2.09]}, "own_bonds_Å": {"C1–C2": 1.86, "C2–O3": 1.19, "C2–C4": 1.48, "C4–C6": 1.55, "C6–C7": 1.53, "C6–O11": 1.37, "C6–O12": 1.49}, "bader_charge_e": -1.4, "bader_charges_e": {"C1": -0.54, "C2": 0.98, "O3": -1.06, "C4": -0.07, "C6": 0.95, "C7": 0.03, "O11": -0.97, "O12": -0.87}, "work_function_eV": {"clean": 5.37, "with_it": 5.24}, "d_band_centre_of_the_bonded_atoms_when_clean_eV": -1.78, "largest_move_of_a_slab_atom_Å": 0.28, "wavenumbers_cm-1": "403i 67 110 120 176 192 223 229 294 325 367 423 490 502 517 541 564 608 629 645 816 904 917 940 1025 1092 1111 1172 1344 1423 1429 1754 2960 2969 3040 3042", "structure_Å": "C1 0.00 0.00 0.39; C2 0.56 -0.13 2.17; O3 -0.14 -0.63 3.00; C4 1.68 0.83 2.13; H5 1.53 1.68 2.81; C6 3.03 0.12 2.39; C7 3.22 -0.25 3.86; H8 3.28 0.66 4.47; H9 4.16 -0.80 3.96; H10 2.39 -0.88 4.21; O11 4.08 0.89 1.98; O12 2.98 -1.17 1.66; Rh(s) 0.08 0.00 -1.81; Rh(s) -1.37 -1.42 0.07; Rh(s) -1.34 1.43 0.08; Rh(s) 1.43 -1.41 0.27; Rh(s) 1.47 1.44 0.14; Rh(s) 4.14 1.38 0.06; Rh(s) 4.19 -1.37 0.05"}}, "run_times": ["a search for a fragment's poses with the learned potential PET-MAD (92 atoms): 1,361 s on 16 vCPUs (Intel Xeon).", "a search for a step's saddles with the learned potential PET-MAD (92 atoms): 1,631 s on 16 vCPUs (Intel Xeon).", "rev-vdW-DF2 search for a saddle and its ends in our DFT code, with the learned potential PET-MAD choosing the steps, 2 runs (92 atoms): 816 to 843 s each on 16 vCPUs (AMD EPYC).", "rev-vdW-DF2 relaxation of a slab in our DFT code (80 atoms): 67 s on 16 vCPUs (Intel Xeon).", "rev-vdW-DF2 single point on a slab in our DFT code, with a search for lower electronic states, 3 runs (80 to 92 atoms): 36 to 516 s each on 16 vCPUs (AMD EPYC).", "r²SCAN+rVV10 single point on a slab in our DFT code, with a search for lower electronic states, 2 runs (80 to 92 atoms): 157 to 273 s each on 16 vCPUs (AMD EPYC).", "optB88-vdW single point on a slab in our DFT code, with a search for lower electronic states, 2 runs (80 to 92 atoms): 76 to 129 s each on 16 vCPUs (AMD EPYC, Intel Xeon).", "RPBE single point on a slab in our DFT code, with a search for lower electronic states, 2 runs (80 to 92 atoms): 76 to 153 s each on 16 vCPUs (AMD EPYC, Intel Xeon).", "searches for saddles and their ends with a learned potential, and not DFT (92 atoms): 32 s on one shared H100.", "rev-vdW-DF2 force constants of an adsorbate by finite differences in our DFT code, 2 runs (92 atoms): 1,429 to 1,536 s each on 16 vCPUs (Intel Xeon)."]}